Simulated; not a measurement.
{"formula": "C11H7ClO3", "space_group": "P-1", "property": "orbital make-up of the electronic states", "method": {"name": "r²SCAN+rVV10, with Löwdin's projections of the states", "program": "our DFT code", "known_error": "In our tests on 61 crystals, our DFT code and VASP agreed within 0.05 eV on a centre and 1 point on a share nine times in ten, but another choice of orbitals often changes a share by 10 to 60% of itself, and typically moves a centre by 0.1 eV, or by 0.3 for an early metal's d and 0.7 for a metal's p."}, "notes": ["Our DFT code projects the states on free atoms' orbitals, made orthogonal by Löwdin's method, and our own script averages over energy, so counts and shares are approximate.", "A shell's centre is the mean energy of the middle 80% of its filled states, over all its element's atoms, and its marks are the means around their 10% and 90% points. Its count includes its share of the bonds, so a formally empty shell has one too.", "What a shell has below the lowest energy that is counted, as in the 2s bands of N, O and F, is left out, so its count can be short.", "Energies are from the valence-band top, and states are counted down to −12 eV. A shell may have gaps between its marks, so its centre is a mean and needn't be a level. Weight in a distant band can pull a mark far out, and the centre too.", "The shares of the highest filled and the lowest empty state are means over any states that are degenerate with them. Those within 0.3 eV can differ, since a flatter band nearby can outweigh that state.", "The rest of the states lies in shells that aren't named, such as most elements' outer s, or in no orbital, as between the atoms.", "The remaining notes are on the crystal's structure and ground state.", "In a crystal of molecules, the gap in r²SCAN+rVV10 was typically 35 to 45% narrower than by G₀W₀ in our tests."], "values": {"filled_shells": {"C 2p": {"electrons_per_atom": 2.6, "centre_eV": -5.3, "lower_mark_eV": -9.5, "upper_mark_eV": -1.3}, "H 1s": {"electrons_per_atom": 0.7, "centre_eV": -5.74, "lower_mark_eV": -9.8, "upper_mark_eV": -2.7}, "O 2p": {"electrons_per_atom": 4.3, "centre_eV": -3.97, "lower_mark_eV": -7.5, "upper_mark_eV": -0.5}, "Cl 3p": {"electrons_per_atom": 5.0, "centre_eV": -3.49, "lower_mark_eV": -6.9, "upper_mark_eV": -1.7}}, "shares_within_0.3_eV_of_the_valence_band_top_percent": {"O 2p": 72, "C 2p": 18, "H 1s": 6, "the rest": 4}, "shares_within_0.3_eV_of_the_conduction_band_bottom_percent": {"C 2p": 75, "O 2p": 21, "Cl 3p": 1, "the rest": 4}, "shares_of_the_highest_filled_state_percent": {"O 2p": 73, "C 2p": 18, "H 1s": 6, "the rest": 3}, "shares_of_the_lowest_empty_state_percent": {"C 2p": 75, "O 2p": 21, "Cl 3p": 1, "the rest": 3}}, "structure": {"cell": {"a": 3.739, "b": 5.994, "c": 19.828, "alpha": 82.17, "beta": 87.91, "gamma": 86.17}, "sites": [["C", "2i", 0.0158, 0.4434, 0.4007], ["C", "2i", 0.0672, 0.6028, 0.2772], ["C", "2i", 0.1176, 0.6236, 0.345], ["C", "2i", 0.1622, 0.7737, 0.2265], ["C", "2i", 0.1697, 0.9052, 0.1105], ["C", "2i", 0.2645, 0.8218, 0.3595], ["C", "2i", 0.3159, 0.9668, 0.241], ["C", "2i", 0.3264, 0.0984, 0.1187], ["C", "2i", 0.365, 0.9892, 0.3091], ["C", "2i", 0.3943, 0.2645, 0.059], ["C", "2i", 0.4264, 0.1396, 0.1858], ["H", "2i", 0.054, 0.5424, 0.7373], ["H", "2i", 0.1058, 0.6926, 0.6197], ["H", "2i", 0.0924, 0.8659, 0.0615], ["H", "2i", 0.171, 0.4882, 0.5626], ["H", "2i", 0.249, 0.3706, 0.4295], ["H", "2i", 0.4836, 0.1389, 0.3207], ["H", "2i", 0.4561, 0.5913, 0.9312], ["O", "2i", 0.0935, 0.7445, 0.1608], ["O", "2i", 0.2939, 0.2502, 0.0019], ["O", "2i", 0.408, 0.6981, 0.8037], ["Cl", "2i", 0.3227, 0.8579, 0.4438]], "relaxed_in": "r²SCAN+rVV10", "starting_structure": "a measured one from the Crystallography Open Database"}, "ground_state": {"method": "r²SCAN+rVV10", "program": "our DFT code", "energy_above_hull_meV_per_atom": 288, "magnetic_order": "none"}, "run_times": {"this_property": ["Our DFT code, r²SCAN+rVV10 single point with density of states (44 atoms, 105 k-points, 450-point k-mesh for the density of states): 2.7 min on 16 vCPUs (Intel Xeon)."]}}